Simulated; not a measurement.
{"formula": "AsSe2", "space_group": "C2/m", "property": "Seebeck coefficient against doping and temperature", "of": {"carriers": "electrons"}, "method": {"name": "Boltzmann equation at a constant relaxation time, on HSE06's bands with spin–orbit coupling, as our own script fitted them to its levels and r²SCAN's", "program": "The DFT code and BoltzTraP2 26.3.1", "known_error": "In our tests on 16 doped crystals with gaps under 1 eV in r²SCAN, it missed 66 measured coefficients by 20 μV/K in the median, and nine in ten by under 70."}, "notes": ["BoltzTraP2 interpolated the bands from 642 k-points that symmetry leaves distinct, and misses further points near the edges by about 2 meV.", "Each mass is that of one parabolic band with as many electrons and the same conductivity or Seebeck coefficient. Those are of the electrons alone, and count the undoped crystal's own among them.", "The values without an axis are for grains of all orientations side by side. In so low a symmetry the axes are the conductivity's principal ones, which are found anew at each doping and temperature.", "While one sign of carrier conducts, the coefficient depends on how the relaxation time changes with energy, and not on its length. The second set of values has scattering in proportion to the density of states, which in doped crystals missed measurements by more, nearly always falling short, and sometimes had the wrong sign.", "Doping only moves the Fermi level in the static crystal's bands, which is crude at 10²¹ per cm³. Phonon drag and polarons are left out, and whether the crystal can be so doped or so heated isn't calculated."], "caution": "Some of these results are doubtful; see the notes after them.", "values": {"net_doping_per_cm3": [1e+18, 1e+19, 1e+20, 1e+21], "seebeck_coefficient_microvolt_per_K": {"300 K": [-400, -210, -70, -36], "600 K": [-500, -305, -139, -65], "900 K": [-550, -376, -199, -90]}, "seebeck_coefficient_with_scattering_by_density_of_states_microvolt_per_K": {"300 K": [-347, -162, -27, -6], "600 K": [-432, -237, -63, -13], "900 K": [-482, -290, -106, -21]}, "seebeck_coefficient_by_axis_microvolt_per_K": {"best conducting": {"300 K": [-401, -211, -73, -26], "600 K": [-502, -307, -141, -51], "900 K": [-545, -375, -196, -74]}, "second": {"300 K": [-398, -208, -66, -33], "600 K": [-492, -297, -128, -57], "900 K": [-539, -362, -184, -79]}, "third": {"300 K": [-400, -211, -73, -68], "600 K": [-510, -316, -160, -110], "900 K": [-600, -416, -246, -138]}}, "conductivity_over_relaxation_time_1e18_per_ohm_m_s": {"300 K": [0.11, 1.1, 9.3, 45], "600 K": [0.096, 0.94, 8.2, 45], "900 K": [0.082, 0.78, 7.0, 44]}, "conductivity_over_relaxation_time_by_axis_1e18_per_ohm_m_s": {"best conducting": {"300 K": [0.18, 1.7, 16, 74], "600 K": [0.16, 1.6, 14, 72], "900 K": [0.14, 1.3, 12, 68]}, "second": {"300 K": [0.11, 1.1, 9.4, 35], "600 K": [0.097, 0.95, 8.0, 35], "900 K": [0.079, 0.75, 6.5, 34]}, "third": {"300 K": [0.035, 0.35, 3.1, 25], "600 K": [0.032, 0.32, 2.9, 28], "900 K": [0.03, 0.3, 2.8, 29]}}, "undoped_seebeck_coefficient_microvolt_per_K": {"600 K": -183, "900 K": -82}, "undoped_seebeck_coefficient_with_scattering_by_density_of_states_microvolt_per_K": {"600 K": -797, "900 K": -511}, "undoped_seebeck_coefficient_by_axis_microvolt_per_K": {"best conducting": {"600 K": -71, "900 K": -11}, "second": {"600 K": -295, "900 K": -123}, "third": {"600 K": -548, "900 K": -393}}, "undoped_conductivity_over_relaxation_time_1e18_per_ohm_m_s": {"600 K": 0.00032, "900 K": 0.019}, "undoped_conductivity_over_relaxation_time_by_axis_1e18_per_ohm_m_s": {"best conducting": {"600 K": 0.00058, "900 K": 0.034}, "second": {"600 K": 0.0003, "900 K": 0.017}, "third": {"600 K": 8.5e-05, "900 K": 0.0054}}, "undoped_carriers_of_each_sign_per_cm3": {"600 K": 2100000000000000.0, "900 K": 1.4e+17}, "fermi_level_above_the_conduction_band_bottom_eV": {"300 K": [-0.06, 0.01, 0.14, 0.4], "600 K": [-0.17, -0.05, 0.12, 0.39], "900 K": [-0.32, -0.14, 0.07, 0.37]}, "conductivity_mass_in_electron_masses": {"300 K": [0.26, 0.26, 0.3, 0.63], "600 K": [0.29, 0.3, 0.34, 0.63], "900 K": [0.36, 0.36, 0.4, 0.65]}, "seebeck_mass_in_electron_masses": {"300 K": [0.48, 0.49, 0.52, 1.2], "600 K": [0.52, 0.53, 0.59, 1.1], "900 K": [0.62, 0.62, 0.68, 1.1]}, "highest_power_factor_over_relaxation_time_1e10_W_per_m_K2_s": {"300 K": 5.8, "600 K": 19, "900 K": 35}, "doping_at_that_power_factor_per_cm3": {"300 K": 1e+21, "600 K": 1e+21, "900 K": 8e+20}, "seebeck_coefficient_at_that_power_factor_microvolt_per_K": {"300 K": -36, "600 K": -65, "900 K": -100}, "with_a_coefficient_of_at_least_100_microvolt_per_K": {"highest_power_factor_over_relaxation_time_1e10_W_per_m_K2_s": {"300 K": 5.4, "600 K": 17}, "doping_at_that_power_factor_per_cm3": {"300 K": 3e+19, "600 K": 2e+20}, "seebeck_coefficient_at_that_power_factor_microvolt_per_K": {"300 K": -133, "600 K": -101}}, "gap_of_these_bands_eV": 1.08}, "structure": {"cell": {"a": 14.973, "b": 3.851, "c": 5.711, "beta": 111.29}, "sites": [["As", "4i", 0.1567, 0, 0.0564], ["Se", "4i", 0.2096, 0, 0.7109], ["Se", "4i", 0.4726, 0, 0.1706]], "relaxed_in": "r²SCAN+rVV10", "starting_structure": "a calculated one from the Alexandria database"}, "ground_state": {"method": "r²SCAN+rVV10", "program": "dft", "energy_above_hull_meV_per_atom": 41, "magnetic_order": "none"}, "notes_on_the_results": {"notes": ["The bands are r²SCAN's, corrected by a fit to HSE06's own levels at 44 k-points. Near the edges the fit misses a point that is left out of it by about 5 meV, on average.", "The bands have a gap of 1.08 eV, against a gap of 0.75 eV in r²SCAN with spin–orbit coupling.", "Within 0.3 eV of their bottom, the conduction bands have minima at a point near k = (0.67, 0, 0.32) (2 valleys) and at the zone-boundary point k = (0, 0, 0.5) (one valley, 0.23 eV higher). Here k is in the reciprocal axes of the conventional cell. Valleys with a barrier of under 15 meV between them count as one.", "The undoped crystal's own electrons and holes change the coefficient by 10 μV/K or more up to 10¹⁸ per cm³ at 900 K, and the second set's often at heavier doping and lower temperature too. Those values hang on the gap, and on giving electrons and holes the same relaxation time.", "The undoped values hang on the gap, and the coefficient above all on the assumption that electrons and holes have the same relaxation time. At 600 K they hold only for a perfect crystal, since a real one's defects can outnumber so few carriers. At 600 K the coefficient can be tens of μV/K off, since the sums count no state over 18 kT from the Fermi level. At 300 K the gap is too wide for the sums to give them.", "The highest power factor is sought among the dopings of 10¹⁷ to 10²¹ per cm³ that give the coefficient the carriers' own sign, and leave the Fermi level within 0.5 eV of the gap. At 300 and 600 K it is still rising at one of those limits. At 300 and 600 K its coefficient is under 100 μV/K in size, so the carriers' own conduction of heat would leave a poor thermoelectric.", "The remaining notes are on the crystal's structure and ground state.", "Another structure of this formula, one from Alexandria in space group C2, lies 26 meV per atom below the crystal.", "At its size, the gap in r²SCAN+rVV10 is typically 20 to 40% too narrow, by our tests, and can be under half the real one."]}, "run_times": {"this_property": ["r²SCAN single point, 2 runs (6 atoms): 6 s (64 k-points) and 12 s (240 k-points) on 4 vCPUs (AMD EPYC).", "r²SCAN single point with band energies (6 atoms, 196 k-points, bands at 216 k-points): 9 s on 16 vCPUs (AMD EPYC).", "r²SCAN single point with band energies, 2 runs (6 atoms, 196 k-points): 9 s (bands at 17 k-points) and 11 s (bands at 65 k-points) on 4 vCPUs (AMD EPYC).", "r²SCAN+SOC single point with band energies, 11 runs (6 atoms, 135 k-points): from 10 s (bands at 36 k-points) to 23 s (bands at 134 k-points) on 16 vCPUs (AMD EPYC), summing to 2.9 min.", "Gaussian-process model of a hybrid's correction to the bands, 3 runs: 2 s each on 4 vCPUs (AMD EPYC), summing to 6 s.", "HSE06+SOC single point with band energies, 2 runs (6 atoms, 36 k-points, light settings): 53 s (bands at 13 k-points) and 62 s (bands at 18 k-points) on 16 vCPUs (AMD EPYC).", "BoltzTraP2, band interpolation and Boltzmann transport (6 atoms, 6 bands, 642 irreducible k-points): 30 s on 4 vCPUs (AMD EPYC).", "BoltzTraP2, band interpolation and search for valleys (6 atoms, 6 bands, 642 irreducible k-points): 24 s on 4 vCPUs (AMD EPYC).", "Together these used 85 vCPU-minutes."]}}